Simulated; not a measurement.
{"formula": "Ta5Mo3", "space_group": "P2/m", "property": "orbital make-up of the electronic states", "method": {"name": "r²SCAN, with Löwdin's projections of the states", "program": "our DFT code", "known_error": "In our tests on 61 crystals, our DFT code and VASP agreed within 0.05 eV on a centre and 1 point on a share nine times in ten, but another choice of orbitals often changes a share by 10 to 60% of itself, and typically moves a centre by 0.1 eV, or by 0.3 for an early metal's d and 0.7 for a metal's p."}, "notes": ["Our DFT code projects the states on free atoms' orbitals, made orthogonal by Löwdin's method, and our own script averages over energy, so counts and shares are approximate.", "A shell's centre is the mean energy of the middle 80% of its filled states, over all its element's atoms, and its marks are the means around their 10% and 90% points. Its count includes its share of the bonds, so a formally empty shell has one too.", "Energies are from the Fermi level, and states are counted down to −17 eV. A shell may have gaps between its marks, so its centre is a mean and needn't be a level. Weight in a distant band can pull a mark far out, and the centre too.", "Densities of states are of both spins, and are converged to about 5%, except beside narrow peaks and in dips. Those at the Fermi level are averaged over about 0.1 eV, so beside a steep edge they take in its tail.", "The rest of the states lies in shells that aren't named, such as most elements' outer s, or in no orbital, as between the atoms. Most metals' empty p shells aren't projected on, so their neighbours' counts and shares take in part of that weight.", "These states are calculated without spin–orbit coupling, which would split Ta 5d."], "values": {"filled_shells": {"Ta 5d": {"electrons_per_atom": 3.9, "centre_eV": -2.02, "lower_mark_eV": -4.0, "upper_mark_eV": -0.5}, "Mo 4d": {"electrons_per_atom": 5.3, "centre_eV": -2.03, "lower_mark_eV": -4.0, "upper_mark_eV": -0.6}}, "states_at_the_fermi_level_per_eV_per_atom": 0.77, "mean_states_per_eV_per_atom_in_ranges_from_the_fermi_level": {"−1.5 to 0 eV": 1.24, "−0.3 to 0 eV": 0.87, "0 to 0.3 eV": 0.65, "0 to 1.5 eV": 0.45}, "shares_at_the_fermi_level_percent": {"Ta 5d": 56, "Mo 4d": 28, "the rest": 16}, "states_at_the_fermi_level_per_eV_per_atom_of_its_element": {"Ta 5d": 0.7, "Mo 4d": 0.57}}, "structure": {"cell": {"a": 5.413, "b": 4.535, "c": 5.622, "beta": 99.91}, "sites": [["Ta", "1a", 0, 0, 0], ["Ta", "2m", 0.4819, 0, 0.7466], ["Ta", "2n", 0.2385, 0.5, 0.3764], ["Mo", "1c", 0, 0, 0.5], ["Mo", "2n", 0.2581, 0.5, 0.8814]], "relaxed_in": "r²SCAN", "starting_structure": "a calculated one from the Alexandria database"}, "ground_state": {"method": "r²SCAN", "program": "our DFT code", "energy_above_hull_meV_per_atom": 5, "magnetic_order": "none"}, "notes_on_the_results": {"notes": ["Within 1.5 eV of the Fermi level the density of states, per eV and atom and averaged over about 0.1 eV, is highest (1.61) at −0.80 eV. It stays above half of that from −2.28 to −0.08 eV, which reaches beyond those 1.5 eV. Within 1.5 eV of the Fermi level it is lowest (0.34) at +0.90 eV.", "The remaining notes are on the crystal's structure and ground state.", "Another structure of this formula, one from OQMD in space group P4/mmm, lies 5 meV per atom below the crystal."]}, "run_times": {"this_property": ["Our DFT code, r²SCAN single point with density of states (8 atoms, 392 k-points, 2,340-point k-mesh for the density of states): 33 s on 16 vCPUs (AMD EPYC)."]}}